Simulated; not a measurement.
{"material": "amorphous In₆₆Al₁₆Ga₁₁Sn₇ oxide", "nominal_atomic_percent": {"Al": 6.31, "Ga": 4.34, "In": 26.04, "O": 60.55, "Sn": 2.76}, "how_its_cells_were_made": "The learned potential PET-MAD-S 1.6 cooled 6 melts of about 100 atoms (starting temperature 3200 to 3600 K) at 69 to 79 K/ps, with its pressure corrected to DFT's, to 45% of their starting temperature, and then to 300 K in a few ps. VASP, in r²SCAN+rVV10 without spin, then relaxed each glass's atoms and volume at 0 K. Springs kept the hot anions from pairing. So fast a quench leaves more disorder than a real glass has, and the composition may really crystallise or unmix.", "cell": "Number 4 of 6. One cell's values scatter about the glass's.", "atoms_in_the_cell": {"Al": 6, "Ga": 4, "In": 26, "O": 60, "Sn": 3}, "structure": {"method": "A learned potential's quench, last relaxed in r²SCAN+rVV10 by our DFT code.", "cubic_cell_side_angstrom": 10.79, "positions_angstrom": {"Al": [[9.62, 1.2, 8.36], [1.78, 0.54, 2.08], [4.64, 7.26, 2.78], [0.89, 8.19, 6.89], [3.83, 2.52, 0.51], [9.6, 1.9, 1.76]], "Ga": [[5.74, 3.3, 5.73], [0.77, 6.7, 9.77], [3.43, 8.0, 8.71], [1.4, 3.55, 5.53]], "In": [[5.49, 9.29, 5.76], [7.71, 10.12, 2.67], [8.95, 3.89, 3.57], [7.01, 1.68, 0.34], [1.85, 8.44, 1.31], [0.97, 3.65, 1.09], [9.71, 9.62, 10.73], [10.47, 0.59, 4.78], [3.4, 6.04, 6.52], [3.56, 5.43, 10.55], [8.95, 8.24, 5.13], [9.4, 6.75, 1.87], [4.8, 0.7, 3.29], [1.76, 0.19, 9.67], [1.74, 3.3, 8.77], [9.11, 4.27, 9.76], [2.21, 8.86, 4.41], [4.75, 1.63, 8.48], [2.72, 0.48, 6.21], [9.01, 3.37, 6.58], [7.17, 9.98, 8.29], [3.95, 3.79, 3.13], [0.81, 5.91, 4.02], [5.98, 4.74, 8.78], [6.71, 4.59, 1.35], [6.56, 5.95, 4.62]], "O": [[4.61, 2.41, 4.62], [9.39, 1.88, 3.6], [7.88, 5.62, 3.0], [1.19, 10.37, 3.46], [3.75, 10.26, 4.79], [2.19, 4.29, 7.01], [9.99, 2.94, 0.26], [7.11, 3.52, 10.15], [0.94, 10.27, 0.72], [4.79, 1.09, 10.47], [8.23, 5.91, 0.31], [5.85, 3.03, 7.51], [5.44, 7.73, 4.28], [8.13, 4.69, 7.87], [5.31, 2.99, 1.52], [0.59, 1.84, 2.08], [3.27, 10.01, 1.77], [6.37, 10.54, 4.22], [5.61, 5.82, 0.0], [4.1, 3.51, 9.64], [10.62, 10.71, 9.03], [10.05, 6.03, 8.92], [2.13, 2.09, 10.54], [10.46, 4.27, 5.24], [8.83, 0.41, 1.13], [7.44, 3.71, 5.11], [5.07, 5.06, 5.78], [6.1, 0.13, 1.56], [2.8, 7.43, 2.96], [8.0, 2.93, 1.87], [10.62, 4.96, 2.38], [5.13, 5.53, 2.85], [3.98, 6.15, 8.56], [1.36, 1.77, 5.38], [10.4, 7.5, 3.6], [2.34, 4.54, 4.27], [2.64, 7.27, 10.62], [3.25, 1.67, 2.21], [2.67, 1.37, 8.04], [9.34, 1.25, 6.59], [9.17, 9.92, 4.1], [1.53, 7.8, 8.43], [5.28, 8.1, 1.36], [7.37, 8.8, 6.62], [3.37, 9.64, 9.63], [0.03, 7.67, 0.47], [8.03, 0.89, 9.17], [2.98, 4.13, 1.31], [1.38, 4.92, 10.09], [8.16, 8.48, 1.34], [1.23, 9.76, 6.17], [8.22, 6.42, 5.77], [6.0, 9.14, 9.85], [8.5, 8.51, 9.36], [1.67, 7.09, 5.64], [5.39, 0.02, 7.34], [6.76, 6.73, 8.66], [9.99, 8.01, 6.9], [10.38, 2.86, 8.38], [3.89, 8.19, 6.86]], "Sn": [[4.74, 9.88, 0.4], [6.93, 7.49, 10.61], [8.55, 6.85, 7.8]]}}, "density": {"method": "The volume that VASP's r²SCAN+rVV10 gave after the learned potential's quench.", "known_error": "It was 4% from the measured density (root mean square) in 45 oxide glasses and dense films.", "g_per_cm3": 6.27}, "thermal_conductivity": {"method": "Calculated by the harmonic theory of Allen and Feldman, in r²SCAN+rVV10 without spin, by our plane-wave PAW DFT code. That relaxed the cell's atoms again at its volume, to 0.003 eV/Å, and found its force constants by perturbation theory, at 500 eV and Γ. They were interpolated to 4×4×4 wavevectors, with the long-ranged forces of the Born charges. A mode's diffusivity sums its couplings to the others by the heat flux, and we gave that sum's delta function a Gaussian's standard deviation of 1.1 meV, which is four spacings of the lower half of the modes. The modes have Bose–Einstein statistics, and the structure is frozen at every temperature. Anharmonicity, the long free paths of sound waves, any electrons' heat and a film's interfaces are left out.", "known_error": "It usually reads low, and it failed its check on films. For about 55 bulk oxide glasses at room temperature, it gave a median 0.8 of the measured value, and 0.65 to 1.1 for eight in ten. About a quarter of those were measured as diffusivities, which we multiplied by our own heat capacities. For 19 oxide and nitride films the median was 0.8 too, but that range was 0.5 to 1.6, and it predicted the changes between one laboratory's films no better than assuming none. In–Zn and In–Ga–Zn oxides read 0.45 to 0.75, and no oxide of Hf or Zr could be checked. Other temperatures are nearly unchecked, and the cold values can be much lower still, as Si₃N₄'s was at 100 K.", "at_300_k_w_per_m_k": 0.795, "along_x_y_and_z_at_300_k_w_per_m_k": [0.796, 0.807, 0.783], "by_temperature_w_per_m_k": {"100 K": 0.434, "150 K": 0.577, "200 K": 0.677, "250 K": 0.747, "300 K": 0.795, "400 K": 0.855, "500 K": 0.887, "600 K": 0.906}}, "dielectric_response": {"method": "Perturbation theory in r²SCAN+rVV10 by our DFT code, on a shifted 2×2×2 mesh, with the ions' part from the harmonic modes at Γ. One soft mode can dominate that part in a cell.", "known_error": "These weren't themselves checked against measurements. In 356 oxide cells both constants were a median 2% above those of a method in VASP, whose static constant erred by about 25% against measured oxides. That one was 1.6 to 1.8 times too high for five of nine films with much La or Zr, and only 0.4 to 0.6 of the four highest measured constants, those of Nb₂O₅, SrTa₂O₆, LaLuO₃ and a bismuth borate.", "electronic_dielectric_constant": 4.13, "static_dielectric_constant": 15.2, "mean_born_charges_e": {"Al": 2.83, "Ga": 2.9, "In": 3.26, "O": -2.1, "Sn": 4.12}}, "run_times": ["r²SCAN+rVV10 relaxation, perturbation theory with a field and Allen–Feldman sums in our DFT code (99 atoms): 638 s on 16 vCPUs (AMD EPYC)."]}